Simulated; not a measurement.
{"formula": "AgCu2PSe4", "space_group": "I-42m", "property": "quasiparticle band gap", "method": {"name": "G₀W₀ from r²SCAN with the DFT code's correction for the incomplete basis, without phonons or spin–orbit coupling, but for the values that name the coupling", "program": "The DFT code, with the basis correction from", "known_error": "In our tests on 40 compounds of Cu, G₀W₀ from r²SCAN with the basis correction and the self-energy's diagonal alone missed 26 measured band gaps by 0.3 eV on average (by 14% in the median) and by 0.8 at worst, and was too wide in 6 and too narrow in 20. It lay from 0.19 eV below to 0.78 eV above the 14 measured optical gaps, which excitons can lower, and differed from them by 7% in the median. Spin–orbit coupling was included in those tests."}, "notes": ["For the gap with spin–orbit coupling, each band edge is moved as the coupling moves it in r²SCAN."], "values": {"band_gap_eV": 1.15, "gap_type": "direct", "valence_top_at": "Γ", "conduction_bottom_at": "Γ", "least_direct_gap_eV": 1.15, "numerical_error_eV": 0.26, "quasiparticle_weight_at_valence_top": 0.7, "quasiparticle_weight_at_conduction_bottom": 0.75, "gap_between_the_same_states_in_r²SCAN_eV": 0.53, "gap_between_the_same_states_with_bare_exchange_eV": 8.1, "band_gap_with_spin_orbit_eV": 1.12, "least_direct_gap_with_spin_orbit_eV": 1.12}, "structure": {"cell": {"a": 5.788, "c": 10.389}, "sites": [["Ag", "2a", 0, 0, 0], ["Cu", "4d", 0, 0.5, 0.25], ["P", "2b", 0, 0, 0.5], ["Se", "8i", 0.2214, 0.2214, 0.3693]], "relaxed_in": "r²SCAN", "starting_structure": "a calculated one from the Alexandria database"}, "ground_state": {"method": "r²SCAN", "program": "dft", "energy_above_hull_meV_per_atom": 0, "band_gap_eV": 0.53, "magnetic_order": "none"}, "notes_on_the_results": {"notes": ["On 64 k-points, with the screening and the empty bands cut off at 100 eV, G₀W₀'s gap is an unconverged 0.81 eV between the final edge states. Extrapolating the mesh, from 32 and 64 points, changes that by +0.06 eV. The DFT code's own correction for the incomplete basis, taken from two further runs on that finer mesh, one without it and one with it and with the program's own choice of bands and screening cutoff, changes it by +0.28 eV. The numerical error is about ±0.26 eV, mostly from the basis. The basis's share of that error isn't measured for this crystal, but is taken as 40% of the correction, and at least 0.25 eV.", "The compact d levels of Ag and Cu converge very slowly with the basis in GW, so where they form a band edge, the gap rests on the DFT code's correction for that basis, and may be off by a few tenths of an eV.", "As is usual, this G₀W₀ takes only the self-energy's diagonal, and linearises the quasiparticle equation. The weights Z are from the runs without the basis correction.", "The DFT code gives the quasiparticle levels and their correction for the basis, and our own scripts extrapolate them in k-points and interpolate them onto a denser mesh of k-points."]}, "run_times": {"this_property": ["G₀W₀@r²SCAN quasiparticle energies with their ground state (8 atoms, 32 k-points, 458 bands, 100 eV screening cutoff): 36 s on 4 vCPUs (AMD EPYC).", "G₀W₀@r²SCAN quasiparticle energies with their ground state (8 atoms, 4×4×4 k-mesh, 458 bands, 100 eV screening cutoff): 22 s on 16 vCPUs (AMD EPYC).", "r²SCAN single point with band energies, 2 runs (8 atoms, 147 k-points): 12 s (bands at 1 k-point) and 14 s (bands at 10 k-points) on 4 vCPUs (AMD EPYC).", "G₀W₀@r²SCAN quasiparticle energies without the basis correction, with their ground state (8 atoms, 4×4×4 k-mesh, 458 bands, 100 eV screening cutoff): 50 s on 4 vCPUs (Intel Xeon).", "G₀W₀@r²SCAN quasiparticle energies with the basis correction, with their ground state (8 atoms, 4×4×4 k-mesh, 306 bands, 100 eV screening cutoff): 47 s on 4 vCPUs (Intel Xeon).", "r²SCAN+SOC single point with band energies (8 atoms, 5×5×5 k-mesh, with a search for the band edges over many further k-points): 19 s on 16 vCPUs (AMD EPYC).", "Together these used 22 vCPU-minutes."]}}